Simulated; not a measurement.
{"formula": "Hf0.75Sc0.25Ge2", "space_group": "Cmcm", "property": "random alloy", "of": {"alloy": "Hf1-xScxGe2", "x": 0.25}, "method": {"name": "r²SCAN on a special quasirandom cell of 60 atoms, at 0 K and without the entropy of mixing", "program": "The DFT code, and icet 4.0 for the arrangement", "known_error": "We have no test on such alloys, and in our tests on eight alloys of two metals, the mixing energy missed the measured or fitted one by 17 meV per atom on average, and by 48 in Cu–Au."}, "notes": ["Neither end member was found to have moments, and the cell was calculated without spin.", "The distances are means over each shared site's 10 nearest atoms.", "Our list of phases has no other structure of this formula, so none was compared."], "structure": {"cell": {"a": 3.797, "b": 15.085, "c": 3.745}, "sites": [[{"Hf": 0.75, "Sc": 0.25}, "4c", 0, 0.1065, 0.25], ["Ge", "4c", 0, 0.4422, 0.25], ["Ge", "4c", 0, 0.7494, 0.25]], "relaxed_in": "r²SCAN", "starting_structure": "one between the relaxed HfGe2 and ScGe2, both begun in the structure of HfGe2, which is a measured one from the Crystallography Open Database"}, "values": {"mixing_energy_meV_per_atom": -16.8, "interaction_parameter_eV_per_shared_site": -0.269, "formation_energy_eV_per_atom": -0.521, "density_g_per_cm3": 8.99, "volume_Å3_per_atom": 17.88, "volume_above_vegards_law_percent": -0.4, "mean_nearest_neighbour_distances_Å": {"Hf–Ge": 2.88, "Sc–Ge": 2.88}}, "ground_state": {"method": "r²SCAN", "program": "dft", "energy_above_hull_meV_per_atom": 0}, "notes_on_the_results": {"notes": ["Among measured and predicted phases the hull is of HfGe2 (Cmcm) and ScHfGe4 (Amm2), and lies 8 meV per atom below the end members in this structure, from which the mixing energy is taken. The alloy lies below that hull.", "The mixing energy takes the end members on the cell's own k-points, and would be −16.8 meV per atom with them on their usual meshes. In our tests on small cells of metals, the k-points left errors of up to 4 meV per atom in the mixing energy.", "The structure is the supercell's average, in HfGe2's symmetry, and the atoms lie up to 0.03 Å from its sites. A learned potential took the relaxation's first steps, and DFT finished it.", "The formation energy is relative to hcp Hf, hcp Sc (ferromagnetic in r²SCAN, unlike the real metal; the moments lower it by about 40 meV per atom) and diamond Ge."]}, "run_times": {"this_property": ["r²SCAN single point, 12 runs (6 atoms): from 6 s (270 k-points, light settings) to 16 s (800 k-points) on 4 vCPUs (AMD EPYC), summing to 2.3 min.", "r²SCAN single point (60 atoms, 80 k-points): 5.5 min on 16 vCPUs (AMD EPYC).", "r²SCAN relaxation, 2 runs (6 atoms, 384 k-points, 5 steps): 15 to 16 s each on 4 vCPUs (AMD EPYC).", "r²SCAN relaxation, 3 runs: from 6 s (6 atoms, 800 k-points, 5 steps) to 4.7 min (60 atoms, 36 k-points, 6 steps) on 16 vCPUs (AMD EPYC), summing to 5.0 min.", "r²SCAN single point with band energies, 2 runs (6 atoms): 7 s (384 k-points, bands at 302 k-points) and 10 s (448 k-points, bands at 330 k-points) on 16 vCPUs (AMD EPYC).", "r²SCAN single point with density of states (6 atoms, 160 k-points, 1,280-point k-mesh for the density of states): 14 s on 4 vCPUs (AMD EPYC).", "r²SCAN+SOC single point with density of states (6 atoms, 160 k-points, 1,280-point k-mesh for the density of states): 18 s on 16 vCPUs (AMD EPYC).", "The learned potential PET-MAD, first guess at the structure, which DFT may not use (6 atoms): 10 s on 4 vCPUs (Intel Xeon).", "The learned potential PET-MAD, relaxations of the shaken end members, with the choice of their supercell (60 atoms): 23 s on 4 vCPUs (Intel Xeon).", "icet and the learned potential PET-MAD, search for a special quasirandom structure, and its relaxation to start DFT from (60 atoms): 25 s on 4 vCPUs (Intel Xeon).", "Together these used 3.2 vCPU-hours.", "Of these, the runs added for a random alloy's supercell (methods run: r²SCAN, a learned potential) used 3.1 vCPU-hours.", "A calculation may also rest on runs that weren't added for it.", "Its runs, timed or not, include those on its pure end members."]}}